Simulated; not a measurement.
{"title": "Selective deposition: a molecule's loss from a full layer of aniline on a disordered RuO₂ layer on Ru(0001), with 3.8 OH per nm² (a model of ruthenium's native oxide), by H₂O [water]", "notation": "A star marks what is bound to the surface. Where an atom or a bond is called the face's, it may be the layer's.", "scope": "Only a few sorts of loss were searched, and “the by-product” is whatever leaves the layer. The co-reactant has to react within the layer. Any that splits elsewhere on the metal and diffuses in is left out. No other isomer of what leaves was searched.", "series": [{"series": "Selective deposition: a molecule's loss from a layer of aniline on each surface, by H₂O [water]", "what_changes": "the surface"}, {"series": "Selective deposition: a molecule's loss from a layer of each inhibitor on a disordered RuO₂ layer on Ru(0001), with 3.8 OH per nm² (a model of ruthenium's native oxide), by H₂O [water]", "what_changes": "the inhibitor"}, {"series": "Selective deposition: a molecule's loss from a layer of aniline on a disordered RuO₂ layer on Ru(0001), with 3.8 OH per nm² (a model of ruthenium's native oxide), by each co-reactant", "what_changes": "the co-reactant"}], "method": {"slab": "The slab has 3 atomic layers of the metal, of which the lowest is held at the bulk's places, under 16 formula units of RuO₂ that a learned potential cooled from 1400 K. r²SCAN+rVV10 chose the places of three split water molecules, and then relaxed shaken forms and the potential's annealed ones, until 60 further shakes gained under 0.02 eV. It carries a layer of C₆H₆N from aniline, held by N–Ru bonds, in place of some of the face's OH (aniline + OH* → C₆H₆N* + H₂O), with 6 in the cell, or 3.8 per nm². Learned potentials proposed that packing, and it's full by our own criterion. For each sort of loss up to three molecules were tried, from the half that the potential finds better held (or the nearest pairs, for a disulfide), and the easiest is given. A weaker one may go sooner, and the last ones later. For this record DFT relaxed all but the 25 held atoms of the slab's 198 (Ru₉₁C₃₆H₃₆N₆O₂₉), in a periodic cell of 13.49 by 13.49 Å at 120° (1.57 nm²) that is 30 Å high.", "dft": "Plane-wave PAW DFT, with a cutoff of 540 eV (around which the plane waves fade out), the single k-point (0.25, 0.25), Gaussian smearing of 0.2 eV and a dipole correction. Each gas is one molecule in a box, at the same cutoff. Structures were converged on r²SCAN+rVV10's own forces, to 0.03 eV/Å unless a doubt says otherwise, by our optimiser, in which a learned potential only chooses the next point. Each energy is then a single point with a search for lower electronic states, magnetic ones included. The values in optB88-vdW, rev-vdW-DF2 and RPBE are such single points on r²SCAN+rVV10's structures, and not those methods' own minima or saddles. RPBE has no dispersion term, so can put a state that dispersion binds, as it does a large adsorbed molecule, far too high.", "search_for_poses": "The bound state is the lowest unreacted one that the searches for reactions met, so only places near the reacting sites were tried.", "search_for_reactions": "The sorts of reaction were chosen by rule, from the molecule's groups and the face's sites. Each was searched with the potential PET-MAD (PET-MAD-S 1.6, learned from r²SCAN without spin), with D3(BJ) added, from many docked starts at a few sites of each kind, by climbing from half-made bonds and by driving them. DFT followed the likeliest paths of the likeliest sorts, going by their tops and by how firmly their products are held. A product is its own path's, and a lower one may lie at another site. A saddle has a negative curvature in DFT, and was followed down on both sides. No barrier was searched for between the gas, the bound state and a path's own start. A lower path, or another reaction altogether, may exist.", "warnings": "The optimiser's points go through the program's interface for dynamics, which can warn of a trajectory's energy whenever the search jumps to an unrelated structure. A real change of electronic state at a given structure shows against its single point, and is then listed as a doubt.", "states": "All of these are r²SCAN+rVV10's, unless a key names another method. An atom's number is its place in the cell, and a bonded neighbour is any atom within about 1.3 times the sum of the covalent radii, which at a saddle can be a mere contact. Energies count from the surface before the step, with any arriving gas far away. An imaginary wavenumber is from DFT's curvature along a direction that the optimiser's model gave, so its size is a lower limit. Atoms' moments are Hirshfeld's. Where a molecule has no bound empty level, its LUMO is a state of its box. A d band's centre is taken from 10 eV below the Fermi level to 5 eV above. The dipole is the whole cell's, and is positive where its positive end is on top. Lists of vibrations hold the other atoms still, and so can give a smaller imaginary one. Positions are those of the molecule and the atoms that hold it, with the vacuum along +z."}, "known_errors": ["This method's transition states missed our check against measurements: r²SCAN+rVV10 put 18 of 19, mostly of small molecules on silicon and metals, lower against the gas than experiments do, and was off by 0.38 eV on average (76% of their mean size, or 3.7 decades in a rate at 250 °C), and rev-vdW-DF2 by 0.30 eV (59%). A second check judged r²SCAN+rVV10's mean errors by pass marks that we fixed beforehand. Its measurements are mostly of small molecules, and its desorptions mostly of weakly bound ones, near 200 K. The 55 free-energy barriers to desorption from metals were 22% off, mostly too high, which passes, but is no better than guessing one value for all (rev-vdW-DF2 was 30% off, mostly too low, and misses). Without Au and Ag r²SCAN+rVV10's error is 32%, which would miss. The 31 on bare oxides and graphite were 18% off, which passes (rev-vdW-DF2 was 29% off, and misses). The 20 prefactors of desorption were 1.5 decades off, mostly too high, which only just passes, but is no better than guessing one value for all. The 16 free-energy barriers to a first reaction on metals were 26% off, mostly too low, which misses (rev-vdW-DF2 was 26% off, mostly too low, and misses). The 14 free-energy barriers to a layer's decomposition on metals were 51% off, mostly too high, which misses, and is no better than guessing one value for all (rev-vdW-DF2 was 50% off, and misses). The worst was four times too high, in a perfect layer that left its fragments no free site, and 3 more layers gave no value. The 10 chances that a precursor reacts at a collision were 4.2 decades off, too high in 8, which misses, and is no better than guessing one value for all (rev-vdW-DF2 was 4.0 decades off, too high in 8, and misses). About half of those references are our estimates from the dose that saturates a face, whereas the calculation is for its best site. The 12 chances that H₂ or CH₄ reacts at a collision with a metal were 1.6 decades off, too high in 12, which passes (rev-vdW-DF2 was 1.0 decades off, too high in 10, and passes). The 43 full layers' densities were 27% off, which misses. On metals the outcome was right for 42 of 43 molecules that react on heating, and 18 of 27 that leave whole, which misses. Another 5 of its slowest cases hadn't ended. No rate was checked for a precursor of Mo, Ru or Hf, on a native oxide, or for any precursor on a layer.", "Outside the rates, energies are electronic ones, extrapolated to no smearing, with no zero-point, thermal or entropy terms and no spin–orbit coupling. They hold for this slab and coverage, and the slab's size wasn't varied for this case.", "The layer is one small, perfect patch, and its neighbours' rearranging adds noise to every energy. A molecule beside a gap, a step or an earlier loss may go much sooner. One that has made further bonds to the face or to its neighbours, which this layer leaves out, may go much later.", "These are calculated steps on ideal slabs, and no forecast of whether or where a film grows, even where the methods agree. A rule that we built on such steps called 22 of 50 published cases of selective deposition rightly (44%), where always saying “no selectivity” gets 25."], "doubts": ["Some of these results are doubtful; see the notes after them."], "binding": {"value": {"quantity": "adsorption energy, which is negative where it binds. With its sign turned it's the barrier to desorption, if none lies in the way of adsorption", "eV": {"r²SCAN+rVV10": -1.26, "optB88-vdW": -1.08, "rev-vdW-DF2": -1.01, "RPBE": -0.11}, "agreement": "The slab's 3 methods with dispersion agree on the sign, and span 0.25 eV, or 20% of r²SCAN+rVV10's value. RPBE, without dispersion, has the same sign as r²SCAN+rVV10."}, "held_by": "1 bond between its O and the face's Ru, 2 hydrogen bonds between its H and the face's O and 1 hydrogen bond between its O and the face's H", "shortest_distances_Å": {"its O to the face's Ru": 2.21, "its H to the face's O": 1.48, "its O to the face's H": 2.2}, "its_most_stretched_bond": "O–H, by 7%", "states": {"the surface alone": {"bonded_neighbours_Å": {"Ru76": "O120 1.88, O99 1.97, O102 2.00, O93 2.11, Ru65 2.61", "O78": "Ru92 2.02, Ru107 2.04, Ru70 2.12"}, "bader_charges_e": {"Ru76": 1.15, "O78": -0.92}, "moments_muB": {"cell": -3.4, "Ru76": -0.69, "O78": 0.0}, "work_function_eV": 4.06, "d_band_centres_from_the_fermi_level_eV": {"Ru76": -1.57}, "cell's_moment_by_method_muB": {"r²SCAN+rVV10": 3.4, "rev-vdW-DF2": 0.0, "optB88-vdW": 0.5, "RPBE": 1.1}, "dipole_e_Å": 1.06}, "the free molecule": {"bonded_neighbours_Å": {"O199": "H200 0.96, H201 0.96", "H200": "O199 0.96"}, "bader_charges_e": {"O199": -1.13, "H200": 0.57}, "homo_lumo_gap_eV": {"r²SCAN+rVV10": 7.22}}, "the bound molecule": {"bonded_neighbours_Å": {"Ru76": "O120 1.90, O99 1.95, O102 2.03, O93 2.15, O199 2.21, Ru65 2.65", "O78": "Ru92 2.04, Ru107 2.06, Ru70 2.14", "O199": "H201 0.98, H200 1.03, Ru76 2.21", "H200": "O199 1.03"}, "bader_charges_e": {"Ru76": 1.28, "O78": -1.0, "O199": -1.19, "H200": 0.64, "sum over the atoms from the gas": 0.07}, "moments_muB": {"cell": -2.58, "Ru76": -0.65, "O78": 0.0, "O199": -0.01, "H200": 0.0}, "work_function_eV": 4.12, "dipole_e_Å": 1.0}}, "vibrations": {"method": "r²SCAN+rVV10, harmonic, with imaginary wavenumbers written as negative", "moving_atoms": "H3O3", "zero_point_energy_less_the_reactants_eV": 0.11, "wavenumbers_per_cm": [3427, 3320, 2434, 1644, 1304, 1179, 934, 874, 677, 565, 533, 455, 428, 397, 301, 259, 243, 182]}, "positions_Å": "Ru65 1.24 10.03 10.15; Ru70 4.23 10.08 10.26; Ru76 1.61 9.40 12.70; O78 5.08 10.03 12.22; Ru92 6.53 11.46 12.39; O93 2.58 10.79 11.36; O99 1.19 7.86 13.82; O102 2.94 7.99 12.08; Ru107 6.83 8.96 12.25; O120 0.58 10.62 13.73; O199 3.26 10.19 13.94; H200 4.02 10.09 13.25; H201 3.09 11.16 13.98"}, "notes_on_the_binding": ["optB88-vdW's values are less sure, since the program warned of the surface alone (unconfirmed state).", "In optB88-vdW the atoms' moments differ much from r²SCAN+rVV10's in the surface alone and the bound molecule.", "In rev-vdW-DF2 the atoms' moments differ much from r²SCAN+rVV10's in the surface alone and the bound molecule.", "RPBE's values are less sure, since the program warned of the surface alone (unconfirmed state).", "In RPBE the atoms' moments differ much from r²SCAN+rVV10's in the surface alone and the bound molecule."], "reactions": [{"sort": "the group's replacement by the co-reactant", "equation": "C₆H₆N* + H₂O → aniline + OH*", "reacting_bonds": {"where_the_path's_search_began": "at a Ru atom bonded to one N and four O, for the second molecule that was tried", "bonds_to_form": ["H200–N134"], "bonds_to_break": ["O199–H200"], "pairs_that_the_search_drew_together": ["O199–Ru89"], "bonds_free_to_break_or_stay": ["N134–Ru116"]}, "outcome": "One saddle was found on the path. The product has a lower form, which a learned potential found and DFT relaxed, and the way to it wasn't calculated.", "doubts": ["Some of these results are doubtful; see the notes after them."], "values": [{"quantity": "barrier, from the bound molecule to the highest saddle", "eV": {"r²SCAN+rVV10": 1.15, "optB88-vdW": 1.27, "rev-vdW-DF2": 1.2, "RPBE": 1.27}, "agreement": "The slab's 3 methods with dispersion span 0.12 eV, or 10% of r²SCAN+rVV10's value."}, {"quantity": "energy of the highest saddle, from the reactants apart", "eV": {"r²SCAN+rVV10": -0.11, "optB88-vdW": 0.19, "rev-vdW-DF2": 0.2, "RPBE": 1.16}, "agreement": "The slab's 3 methods with dispersion disagree on the sign, and span 0.31 eV, or 282% of r²SCAN+rVV10's value. RPBE, without dispersion, has the opposite sign to r²SCAN+rVV10."}, {"quantity": "reaction energy with all the products on the surface, from the reactants apart", "eV": {"r²SCAN+rVV10": -0.17, "optB88-vdW": 0.12, "rev-vdW-DF2": 0.15, "RPBE": 1.07}, "agreement": "The slab's 3 methods with dispersion disagree on the sign, and span 0.32 eV, or 188% of r²SCAN+rVV10's value. RPBE, without dispersion, has the opposite sign to r²SCAN+rVV10."}, {"quantity": "reaction energy with the by-product in the gas, from the reactants apart", "eV": {"r²SCAN+rVV10": 0.74, "optB88-vdW": 0.97, "rev-vdW-DF2": 0.86, "RPBE": 0.1}, "agreement": "The slab's 3 methods with dispersion agree on the sign, and span 0.23 eV, or 31% of r²SCAN+rVV10's value. RPBE, without dispersion, has the same sign as r²SCAN+rVV10."}], "notes": ["optB88-vdW's values are less sure, since the program warned of the surface before the step, the surface after the step and the settled product (unconfirmed state).", "In optB88-vdW the atoms' moments differ much from r²SCAN+rVV10's in the surface before the step, the saddle, the path's end, the adsorbed complex, the surface after the step and the settled product.", "rev-vdW-DF2's values are less sure, since the program warned of the settled product (unconfirmed state).", "In rev-vdW-DF2 the atoms' moments differ much from r²SCAN+rVV10's in the surface before the step, the saddle, the path's end, the adsorbed complex, the surface after the step and the settled product.", "RPBE's values are less sure, since the program warned of the surface before the step, the saddle, the path's end, the surface after the step and the settled product (unconfirmed state).", "In RPBE the atoms' moments differ much from r²SCAN+rVV10's in the surface before the step, the saddle, the path's end, the adsorbed complex, the surface after the step and the settled product."], "states": [{"state": "the path's start", "is": "a minimum", "energy_eV": -0.22, "lengths_Å": {"H200–N134": 1.81, "O199–H200": 0.99, "O199–Ru89": 2.15, "N134–Ru116": 1.98}}, {"state": "the saddle", "is": "a saddle", "energy_eV": -0.11, "lengths_Å": {"H200–N134": 1.27, "O199–H200": 1.21, "O199–Ru89": 2.05, "N134–Ru116": 2.07}, "angles_deg": {"O199–H200–N134": 170, "Ru116–N134–H200": 94}, "imaginary_wavenumber_per_cm": 790, "bonded_neighbours_Å": {"Ru89": "O106 1.89, O109 1.89, O111 2.01, O199 2.05, O115 2.14, N160 2.05", "Ru116": "O108 1.86, O109 1.89, O111 2.03, O77 2.10, N134 2.07, N186 2.09", "N134": "H141 1.02, H200 1.27, C135 1.41, Ru116 2.07", "O199": "H201 0.97, H200 1.21, Ru89 2.05", "H200": "O199 1.21, N134 1.27"}, "bader_charges_e": {"Ru89": 1.76, "Ru116": 1.8, "N134": -1.15, "O199": -1.09, "H200": 0.58}, "moments_muB": {"cell": -2.05, "Ru89": -1.0, "Ru116": 0.93, "N134": 0.01, "O199": 0.01, "H200": 0.0}, "work_function_eV": 4.09, "dipole_e_Å": 1.03}, {"state": "the path's end", "is": "a minimum", "energy_eV": -0.17, "lengths_Å": {"H200–N134": 1.07, "O199–H200": 1.53, "O199–Ru89": 1.99, "N134–Ru116": 2.12}, "bonded_neighbours_Å": {"Ru89": "O106 1.89, O109 1.90, O199 1.99, O111 2.01, O115 2.21, N160 2.05", "Ru116": "O108 1.86, O109 1.89, O111 2.04, O77 2.07, N186 2.09, N134 2.12", "N134": "H141 1.02, H200 1.07, C135 1.43, Ru116 2.12", "O199": "H201 0.97, Ru89 1.99", "H200": "N134 1.07"}, "bader_charges_e": {"Ru89": 1.78, "Ru116": 1.79, "N134": -1.14, "O199": -1.06, "H200": 0.53}, "moments_muB": {"cell": -2.39, "Ru89": -1.08, "Ru116": 0.9, "N134": 0.0, "O199": -0.01, "H200": 0.0}, "work_function_eV": 4.02, "dipole_e_Å": 1.09}, {"state": "the leaving gas", "is": "a molecule of C₆H₇N", "lengths_Å": {"H200–N134": 1.01}, "bonded_neighbours_Å": {"N134": "H141 1.01, H200 1.01, C135 1.39", "H200": "N134 1.01"}, "bader_charges_e": {"N134": -1.15, "H200": 0.39}, "homo_lumo_gap_eV": {"r²SCAN+rVV10": 4.29}}, {"state": "the settled product", "bonded_neighbours_Å": {"Ru89": "O109 1.85, O111 1.97, O106 2.01, O115 2.08, O199 2.16, N160 2.11", "Ru116": "O108 1.92, O109 1.95, O111 2.00, O77 2.02, O199 2.10, N186 2.14", "O199": "H201 0.97, Ru116 2.10, Ru89 2.16"}, "bader_charges_e": {"Ru89": 1.67, "Ru116": 1.7, "O199": -1.02}, "moments_muB": {"cell": 1.07, "Ru89": 0.59, "Ru116": 0.52, "O199": 0.0}, "work_function_eV": 4.34, "dipole_e_Å": 0.81}], "vibrations_at_its_top": {"method": "r²SCAN+rVV10, harmonic, with imaginary wavenumbers written as negative", "moving_atoms": "C6H8NO", "zero_point_energy_less_the_reactants_eV": 0.04, "wavenumbers_per_cm": [3745, 3455, 3206, 3182, 3168, 3150, 3136, 1687, 1629, 1616, 1519, 1498, 1445, 1389, 1367, 1267, 1261, 1195, 1175, 1103, 1046, 1016, 1004, 977, 914, 909, 851, 839, 814, 775, 712, 669, 635, 615, 598, 563, 470, 458, 415, 307, 237, 203, 177, 133, 105, 78, 42, -783]}, "positions_Å": {"the saddle": "O77 12.13 1.27 12.12; Ru89 9.15 2.73 13.79; O106 8.21 4.31 14.23; O108 13.62 2.99 14.03; O109 10.31 1.25 13.96; O111 10.94 3.66 13.68; O115 9.36 2.42 11.68; Ru116 12.04 2.01 14.08; N134 11.76 2.25 16.11; C135 12.05 3.31 17.00; C136 12.41 3.01 18.32; C137 12.36 4.00 19.29; C138 11.99 5.30 18.96; C139 11.72 5.61 17.63; C140 11.75 4.62 16.65; H141 12.00 1.36 16.56; H142 12.67 1.99 18.59; H143 12.61 3.75 20.32; H144 11.95 6.07 19.72; H145 11.49 6.62 17.33; H146 11.52 4.87 15.62; N160 7.45 1.66 14.16; N186 12.70 0.05 14.39; O199 9.37 2.78 15.82; H200 10.51 2.43 16.01; H201 9.28 3.72 16.07", "the settled product": "O77 12.11 1.26 12.11; Ru89 9.48 2.49 13.88; O106 8.08 3.93 13.91; O108 13.51 2.89 14.02; O109 10.27 0.81 13.93; O111 10.95 3.79 13.71; O115 8.77 2.21 11.94; Ru116 11.81 2.00 13.96; N160 7.66 1.51 14.23; N186 12.69 0.10 14.38; O199 10.68 2.43 15.68; H201 10.86 3.36 15.89"}, "notes_on_the_results": {"doubts": ["The path's start lies 1.04 eV above the adsorbed complex. No path up to it was converged, so a higher saddle may lie there.", "The program warned of the electronic state or energy of the adsorbed complex (changed spin)."]}}], "rates": {"about": "Rates are by transition-state theory, from each named method's energies on r²SCAN+rVV10's structures, with a value for each temperature. The spread is the range of the methods' logarithms. rev-vdW-DF2 and optB88-vdW are close kin, so their agreement shows little. Gases are ideal, with their translation, rigid rotation, symmetry number and spin. Calculated vibrations are r²SCAN+rVV10's harmonic ones, of the whole molecule and of the surface's light atoms that it engages. A small imaginary one counts as real, and any under 50 cm⁻¹ is raised to that. Every site is taken to cover 0.2 nm², to match the calculated one, to ignore its neighbours and to trap each molecule that strikes it while it's empty. Desorption follows from that by detailed balance. “At once” marks a constant over kT/h, about 10¹³ s⁻¹, where this theory fails and no spread is given. A reaction's rate is how fast an unreacted site is converted for good, if that were its only reaction. A layer's group that leaves as a molecule counts as lost only once it's in the gas. The rate includes the wait for a molecule, so it can't exceed the collisions, and methods that all reach that limit may still differ on the barrier. Tunnelling, other conformers and a weakly bound molecule's free gliding are left out, so the spread isn't the whole error. These are single steps on an ideal face, and not rates of growth.", "celsius": [150, 250, 350, 450], "gas_pressure_Pa": 10, "log10_collisions_with_a_site_per_second": [4.8, 4.7, 4.7, 4.7], "the_whole_molecule": {"vibrations": "calculated", "entropy_of_adsorption_J_per_mol_K_at_250_C_and_1_bar": -164, "desorption": {"log10_prefactor_per_second_at_250_C": 17.1, "arrhenius_activation_energy_eV_at_250_C": {"r²SCAN+rVV10": 1.19, "rev-vdW-DF2": 0.93, "optB88-vdW": 1.0}, "log10_rate_constant_per_second": {"r²SCAN+rVV10": [3.0, 5.7, 7.5, 8.8], "rev-vdW-DF2": [6.0, 8.1, 9.6, 10.6], "optB88-vdW": [5.2, 7.5, 9.0, 10.1], "spread": [3.0, 2.4, 2.1, 1.8]}}, "log10_share_of_sites_taken_if_it_did_not_react": {"r²SCAN+rVV10": [0.0, -1.0, -2.8, -4.2], "rev-vdW-DF2": [-1.2, -3.4, -4.9, -5.9], "optB88-vdW": [-0.5, -2.7, -4.3, -5.4], "spread": [1.2, 2.4, 2.1, 1.7]}}, "reactions": [{"equation": "C₆H₆N* + H₂O → aniline + OH*", "vibrations": "calculated", "over_its_transition_state_from_the_bound_molecule": {"log10_prefactor_per_second_at_250_C": 12.5, "arrhenius_activation_energy_eV_at_250_C": {"r²SCAN+rVV10": 1.09, "rev-vdW-DF2": 1.15, "optB88-vdW": 1.21}, "log10_rate_constant_per_second": {"r²SCAN+rVV10": [-0.5, 1.9, 3.6, 4.9], "rev-vdW-DF2": [-1.1, 1.5, 3.2, 4.5], "optB88-vdW": [-2.0, 0.8, 2.7, 4.0], "spread": [1.5, 1.1, 0.9, 0.9]}}, "log10_reverse_rate_constant_per_second": {"r²SCAN+rVV10": ["at once", "at once", "at once", 13.2], "rev-vdW-DF2": ["at once", "at once", "at once", "at once"], "optB88-vdW": ["at once", "at once", 13.0, 13.0]}, "log10_chance_that_a_colliding_molecule_reacts_before_it_leaves": {"r²SCAN+rVV10": [-7.4, -5.7, -4.6, -4.1], "rev-vdW-DF2": [-8.8, -7.2, -6.5, -6.1], "optB88-vdW": [-10.1, -7.9, -6.7, -6.1], "spread": [2.7, 2.2, 2.1, 2.0]}, "log10_rate_per_site_per_second": {"r²SCAN+rVV10": [-4.4, -1.0, 0.1, 0.5], "rev-vdW-DF2": [-4.1, -2.4, -1.8, -1.5], "optB88-vdW": [-5.5, -3.2, -2.0, -1.5], "spread": [1.4, 2.2, 2.1, 2.0]}}]}, "notes_on_the_results": {"doubts": ["This is one patch of 1.6 nm², whose sites differ from each other and from other patches', and it has many forms of much the same energy. Its thickness and oxygen content were set, and not calculated. In r²SCAN+rVV10 some of its Ru have weak moments, which weren't checked against a measurement.", "The energy of C₆H₆N* + H₂O → aniline + OH* with its by-product in the gas is that of the settled product, which is taken to form as that leaves. No barrier to its settling was searched for, so the rate is an upper limit.", "The program warned of the electronic state or energy of the bound molecule (changed spin)."]}, "run_times": ["a run of the DFT code that needed more memory, 17 runs (187 to 201 atoms): 1,273 to 5,545 s each on 16 vCPUs (AMD EPYC, Intel Xeon).", "r²SCAN+rVV10 relaxation, with the learned potential PET-MAD choosing the steps, 7 runs (187 to 201 atoms): 758 to 3,150 s each on 32 vCPUs (AMD EPYC, Intel Xeon).", "r²SCAN+rVV10 single point, with a search for lower electronic states, 10 runs (187 to 201 atoms): 2,857 to 7,054 s each on 16 vCPUs (AMD EPYC, Intel Xeon).", "r²SCAN+rVV10 relaxation of a molecule in the DFT code, with the learned potential PET-MAD choosing the steps, 2 runs (3 to 14 atoms): 14 to 54 s each on 8 vCPUs (AMD EPYC, Intel Xeon).", "r²SCAN+rVV10 single point of a molecule in the DFT code, with a search for lower electronic states, 2 runs (3 to 14 atoms): 15 to 117 s each on 8 vCPUs (AMD EPYC, Intel Xeon).", "search for the step's paths with the learned potential PET-MAD and D3(BJ) (201 atoms): 5,051 s on 32 vCPUs (Intel Xeon).", "r²SCAN+rVV10 search for saddles and their ends in the DFT code, with the learned potential PET-MAD choosing the steps (201 atoms): 4,944 s on 32 vCPUs (AMD EPYC).", "anneals by molecular dynamics, and relaxations with a learned potential, and not DFT (187 atoms): 56 s on one shared H100.", "rev-vdW-DF2 single point, with a search for lower electronic states, 2 runs (187 to 198 atoms): 1,623 to 3,720 s each on 16 vCPUs (AMD EPYC, Intel Xeon).", "optB88-vdW single point, with a search for lower electronic states, 2 runs (187 to 198 atoms): 2,007 to 5,501 s each on 16 vCPUs (AMD EPYC, Intel Xeon).", "RPBE single point, with a search for lower electronic states, 2 runs (187 to 198 atoms): 2,127 to 3,648 s each on 16 vCPUs (Intel Xeon).", "rev-vdW-DF2 single point of a molecule in the DFT code, with a search for lower electronic states, 2 runs (3 to 14 atoms): 9 to 24 s each on 8 vCPUs (AMD EPYC).", "optB88-vdW single point of a molecule in the DFT code, with a search for lower electronic states, 2 runs (3 to 14 atoms): 16 to 24 s each on 8 vCPUs (AMD EPYC).", "RPBE single point of a molecule in the DFT code, with a search for lower electronic states, 2 runs (3 to 14 atoms): 6 to 13 s each on 8 vCPUs (AMD EPYC).", "rev-vdW-DF2 single points on 4 structures in the DFT code, with a search for lower electronic states (201 atoms): 5,799 s on 16 vCPUs (AMD EPYC).", "optB88-vdW single points on 4 structures in the DFT code, with a search for lower electronic states (201 atoms): 9,166 s on 16 vCPUs (Intel Xeon).", "RPBE single points on 4 structures in the DFT code, with a search for lower electronic states (201 atoms): 17,176 s on 16 vCPUs (Intel Xeon).", "r²SCAN+rVV10 force constants by finite differences in the DFT code, 9 runs (187 to 201 atoms): 2,650 to 16,645 s each on 32 vCPUs (AMD EPYC, Intel Xeon).", "r²SCAN+rVV10 force constants by finite differences in the DFT code, 2 runs (3 to 14 atoms): 57 to 1,252 s each on 8 vCPUs (AMD EPYC, Intel Xeon)."]}